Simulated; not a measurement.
{"formula": "CaLa3Rh2", "space_group": "C2/m", "property": "magnetic ground state among collinear orders", "method": {"name": "r²SCAN", "program": "dft", "known_error": "On metals with no moment on V to Ni or in an f shell in our tests, it told rightly whether a magnet has a net moment or is an antiferromagnet in 4 of 7, gave moments to 7 of 18 that have no magnetic order, and made weak magnets' moments several times too large. Its competing phases and elements may have used any of our builds. Put on one zero, their energies agreed within 0.13 meV per atom in nine of ten, but about one magnetic run in fifty ended in another state."}, "notes": ["The polarisation is averaged over about 0.1 eV."], "caution": "Some of these results are doubtful; see the notes after them.", "values": {"magnetic_order": "ferromagnetic", "kind_of_order_is_decided_in_this_method": false, "net_moment_μB_per_formula_unit": 0.45, "magnetisation_T": 0.027, "spin_polarisation_at_fermi_level_percent": 7, "list_of_orders": [{"order": "parallel spins", "energy_meV_per_magnetic_atom": 0}, {"order": "no moments", "energy_meV_per_magnetic_atom": 2.7}]}, "structure": {"cell": {"a": 17.411, "b": 4.223, "c": 12.571, "beta": 124.14}, "sites": [["Ca", "4i", 0.0621, 0, 0.193], ["La", "4i", 0.1943, 0, 0.5655], ["La", "4i", 0.3174, 0, 0.9508], ["La", "4i", 0.4417, 0, 0.3143], ["Rh", "4i", 0.1277, 0, 0.8686], ["Rh", "4i", 0.3736, 0, 0.6129]], "relaxed_in": "r²SCAN", "starting_structure": "a calculated one from the Alexandria database"}, "ground_state": {"method": "r²SCAN", "program": "dft", "energy_above_hull_meV_per_atom": 37}, "notes_on_the_results": {"notes": ["By their coarse meshes of k-points, the list's energies can be several meV off.", "The magnetic order is undecided, since the lowest states are too close to rank with confidence. One of them has no moments, and the values are for another. The moment lies between the atoms. DFT often gives a metal weak moments that the real one lacks, so this one's may not be real.", "This is the lowest state found from eight collinear starts. The list's distances and energies, per La or Rh atom, are from rougher runs with fewer k-points, on the structure relaxed from parallel spins. With the full k-points, and relaxed only where that promised a gain, the best other state lies 2.5 meV per La or Rh atom higher. Most of the moment lies outside the spheres of the atoms that count as magnetic, so these energies aren't couplings between those atoms' spins."]}}